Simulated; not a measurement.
{"formula": "Cs3AcO3", "space_group": "Imma", "property": "electric field gradients and quadrupole couplings", "method": {"name": "r²SCAN+rVV10", "program": "dft", "known_error": "In our tests on 74 crystals, 83 quadrupole couplings of various elements lay typically 10% from the measured ones, and within 25% four times in five, though small ones can be far off."}, "notes": ["The gradients are for atoms at rest. Vzz is the tensor's principal value of largest size. A coupling is the size of eQVzz/h, for the isotope's tabulated quadrupole moment Q (Stone, IAEA, INDC(NDS)-0833, 2021). A site's number counts its element's sites in the structure's order.", "We haven't compared a gradient at Ac with measurement, so the known error doesn't cover it.", "The values leave out spin–orbit coupling.", "The remaining notes are on the crystal's structure and ground state.", "The gap in r²SCAN+rVV10 is typically 20 to 30% too narrow, by our tests.", "With spin–orbit coupling a gap in r²SCAN+rVV10 is usually too narrow, so it needn't be nearer the real one than the gap without."], "values": {"sites": {"Cs1": {"Vzz_1e21_V_per_m2": -16.3, "asymmetry": 0.76, "isotope": "133Cs", "quadrupole_coupling_size_MHz": 1.35, "highest_NQR_line_MHz": 0.272}, "Cs2": {"Vzz_1e21_V_per_m2": -17.0, "asymmetry": 0.2, "isotope": "133Cs", "quadrupole_coupling_size_MHz": 1.41, "highest_NQR_line_MHz": 0.3}, "Ac": {"Vzz_1e21_V_per_m2": 69.0, "asymmetry": 0.79}, "O1": {"Vzz_1e21_V_per_m2": 0.106, "asymmetry": 0.63, "Vzz_axis": "along b", "isotope": "17O", "quadrupole_coupling_size_MHz": 0.066, "highest_NQR_line_MHz": 0.018}, "O2": {"Vzz_1e21_V_per_m2": 2.35, "asymmetry": 0.31, "Vzz_axis": "at 80° to its shortest bond (to Ac)", "isotope": "17O", "quadrupole_coupling_size_MHz": 1.46, "highest_NQR_line_MHz": 0.429}}}, "structure": {"cell": {"a": 7.656, "b": 8.142, "c": 12.172}, "sites": [["Cs", "4e", 0, 0.25, 0.225], ["Cs", "8f", 0.2573, 0, 0], ["Ac", "4e", 0, 0.25, 0.7781], ["O", "4e", 0, 0.25, 0.9725], ["O", "8g", 0.25, 0.554, 0.25]], "relaxed_in": "r²SCAN+rVV10", "starting_structure": "a calculated one from the Alexandria database"}, "ground_state": {"method": "r²SCAN+rVV10", "program": "dft", "energy_above_hull_meV_per_atom": 46, "magnetic_order": "none"}, "notes_on_the_results": {"notes": ["By Löwdin's projections, O1's p orbital along the axis of Vzz holds 1.61 electrons, and the two across it 1.61 each on average; O2's p orbital along the axis of Vzz holds 1.61 electrons, and the two across it 1.64 each on average. These counts move charge from anions to cations, so they compare only between sites with like neighbours, and to about 0.03 electron. In our tests an imbalance of under 0.2 electron followed the gradient poorly."]}, "run_times": {"this_property": ["r²SCAN+rVV10 single point with electric field gradients (14 atoms, 5×5×5 k-mesh): 14 s on 16 vCPUs (Intel Xeon).", "r²SCAN+rVV10 single point (14 atoms, 5×5×5 k-mesh): 28 s on 16 vCPUs (Intel Xeon).", "Together these used 11 vCPU-minutes."]}}